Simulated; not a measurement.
{"formula": "BaEuAl4O8", "space_group": "P-31m", "property": "Mössbauer parameters", "of": {"nucleus": "151Eu"}, "method": {"name": "r²SCAN", "program": "dft", "known_error": "In our tests its isomer shifts missed 26 measured ones by 1.3 mm/s on average, of a range of 14."}, "notes": ["The parameters are for atoms at rest. Velocities are for the γ ray of 21.54 keV. The coupling is eQVzz, for the ground level's tabulated quadrupole moment Q of +903 mb (Stone, IAEA, INDC(NDS)-0833, 2021).", "The isomer shift is against EuF₃, from the density at the nucleus by a straight line that is fitted to the measured shifts of 26 sites. It spreads the shifts of Eu(II) about half as widely again as they are measured. For Eu(III) it has held only in oxides and a fluoride. Beside Cl and Br, r²SCAN left that ion partly divalent, and its shift 4 mm/s too low. We haven't compared this nucleus's calculated couplings with measured ones.", "Spin–orbit coupling is left out, which can move the gradients at and beside Eu. In our tests it moved some heavy elements' by next to nothing, and Bi's in Bi₂Se₃ by over half.", "The gradients are those of the magnetic state, whose order, uneven filling of the orbitals or slight distortion can give a site a gradient or an asymmetry that the structure's symmetry forbids.", "The line was fitted to shifts from −13.6 to +0.8 mm/s, so one outside that range may be further off.", "The remaining notes are on the crystal's structure and ground state.", "r²SCAN can make the volume of a compound of divalent Eu 5% too small.", "r²SCAN puts europium's filled 4f states too high, so the real gap may be much wider than r²SCAN's.", "r²SCAN can choose the wrong magnetic order, or give one to a crystal that really has none."], "caution": "The crystal's structure or ground state is in some doubt; see the notes after the results.", "structure": {"cell": {"a": 5.274, "c": 7.881}, "sites": [["Ba", "1a", 0, 0, 0], ["Eu", "1b", 0, 0, 0.5], ["Al", "4h", "1/3", "2/3", 0.2218], ["O", "2c", "1/3", "2/3", 0], ["O", "6k", 0.3631, 0, 0.2877]], "relaxed_in": "r²SCAN", "starting_structure": "a calculated one, made by putting other elements into a structure from the Materials Project or the Crystallography Open Database and relaxing it with the learned potential PET-OMat"}, "values": {"sites": {"Eu": {"isomer_shift_mm_per_s": -14.2, "quadrupole_coupling_mm_per_s": -15.29, "Vzz_1e21_V_per_m2": -12.2, "asymmetry": 0, "Vzz_axis": "along c"}}}, "ground_state": {"method": "r²SCAN", "program": "dft", "energy_above_hull_meV_per_atom": 17, "magnetic_order": "ferromagnetic", "kind_of_order_is_decided_in_this_method": false}, "notes_on_the_results": {"notes": ["No hyperfine field is given, since in our tests at Eu and Gd its contact part was 3 to 8 times the whole measured field.", "The remaining notes are on the crystal's structure and ground state.", "The crystal lies 17 meV per atom above another structure of this formula, one built by analogy with a form of BaSrAl₄O₈, in space group Imm2.", "The magnetic order is undecided, since the lowest states are too close to rank with confidence.", "The gap depends on the order: in r²SCAN and on the same k-points, another state, with opposed spins and no net moment, has a gap that is 0.06 eV wider."]}, "run_times": {"this_property": ["r²SCAN single point with electric field gradients (14 atoms, 192 k-points, spin-polarised): 45 s on 4 vCPUs (Intel Xeon)."]}}